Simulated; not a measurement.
{"formula": "Rb3GaO3", "space_group": "C2/m", "property": "orbital make-up of the electronic states", "method": {"name": "r²SCAN, with Löwdin's projections of the states", "program": "our DFT code", "known_error": "In our tests on 61 crystals, our DFT code and VASP agreed within 0.05 eV on a centre and 1 point on a share nine times in ten, but another choice of orbitals often changes a share by 10 to 60% of itself, and typically moves a centre by 0.1 eV, or by 0.3 for an early metal's d and 0.7 for a metal's p."}, "notes": ["Our DFT code projects the states on free atoms' orbitals, made orthogonal by Löwdin's method, and our own script averages over energy, so counts and shares are approximate.", "A shell's centre is the mean energy of the middle 80% of its filled states, over all its element's atoms, and its marks are the means around their 10% and 90% points. Its count includes its share of the bonds, so a formally empty shell has one too.", "What a shell has below the lowest energy that is counted, as in the 2s bands of N, O and F, is left out, so its count can be short.", "Energies are from the valence-band top, and states are counted down to −12 eV, or −17 for Rb 4p and Ga 4s. A shell may have gaps between its marks, so its centre is a mean and needn't be a level. Weight in a distant band can pull a mark far out, and the centre too.", "The shares of the highest filled and the lowest empty state are means over any states that are degenerate with them. Those within 0.3 eV can differ, since a flatter band nearby can outweigh that state.", "These states are calculated without spin–orbit coupling, which would split Rb 4p.", "The remaining notes are on the crystal's structure and ground state.", "The gap in r²SCAN is typically 20 to 30% too narrow, by our tests."], "caution": "Some of these results are doubtful; see the notes after them.", "structure": {"cell": {"a": 7.403, "b": 11.461, "c": 6.795, "beta": 103.7}, "sites": [["Rb", "4g", 0, 0.1935, 0], ["Rb", "4h", 0, 0.2624, 0.5], ["Rb", "4i", 0.3719, 0, 0.1539], ["Ga", "4i", 0.1644, 0, 0.6483], ["O", "4i", 0.097, 0, 0.356], ["O", "8j", 0.2163, 0.368, 0.2342]], "relaxed_in": "r²SCAN", "starting_structure": "a calculated one from the Materials Project"}, "values": {"filled_shells": {"Rb 4p": {"electrons_per_atom": 5.9, "centre_eV": -10.13, "lower_mark_eV": -10.7, "upper_mark_eV": -9.6}, "Ga 4s": {"electrons_per_atom": 0.6, "centre_eV": -5.37, "lower_mark_eV": -16.0, "upper_mark_eV": -3.6}, "Ga 4p": {"electrons_per_atom": 0.8, "centre_eV": -2.16, "lower_mark_eV": -4.6, "upper_mark_eV": -1.1}, "O 2p": {"electrons_per_atom": 5.2, "centre_eV": -0.98, "lower_mark_eV": -3.3, "upper_mark_eV": -0.2}}, "shares_within_0.3_eV_of_the_valence_band_top_percent": {"O 2p": 95, "the rest": 5}, "shares_within_0.3_eV_of_the_conduction_band_bottom_percent": {"O 2p": 6, "Ga 4s": 3, "Ga 4p": 1, "the rest": 90}, "shares_of_the_highest_filled_state_percent": {"O 2p": 96, "the rest": 4}, "shares_of_the_lowest_empty_state_percent": {"O 2p": 3, "Ga 4s": 3, "the rest": 93}}, "ground_state": {"method": "r²SCAN", "program": "our DFT code", "energy_above_hull_meV_per_atom": 0, "magnetic_order": "none"}, "notes_on_the_results": {"notes": ["The highest energy at which Rb 4p holds most of the states is −9.45 eV, and the next band begins 4.85 eV above that.", "The rest of the states lies in shells that aren't named, such as most elements' outer s, or in no orbital, as between the atoms. At the conduction-band bottom it is so large that the named shells are a poor description. Most metals' empty p shells aren't projected on, so their neighbours' counts and shares take in part of that weight."]}, "run_times": {"this_property": ["Our DFT code, r²SCAN single point with density of states (14 atoms, 4×4×4 k-mesh, 9×9×9 k-mesh for the density of states): 21 s on 16 vCPUs (AMD EPYC)."]}}